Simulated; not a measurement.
{"material": "monolayer MoSe₂ on ZrSiSe", "family": "contacts to monolayer semiconductors", "design": {"channel": "MoSe2", "contact": "ZrSiSe", "face": null}, "system": "monolayer MoSe₂ on ZrSiSe", "channel": "MoSe₂", "contact": "ZrSiSe", "contact_structure": "ZrSiS type", "contact_face": "(001)", "method": "One unstrained sheet on a slab of the contact, relaxed in r²SCAN+rVV10 by our DFT code, with 0.1 eV of Gaussian smearing, from a structure that the learned potential PET-MAD had chosen and relaxed. The free sheet's HSE06 band edges, with spin–orbit shifts from r²SCAN in VASP, are placed by the electrostatic potential at the sheet's innermost atoms. The values are the cells' weighted mean.", "check_against_measurements": {"summary": "Against published spectra of 18 monolayers on clean conductors (such as those of Bruix et al.), hole barriers were 0.20 eV off (root mean square, and 0.64 at worst), and the change from one channel to another 0.13 eV off, while three monolayer transistors' electron barriers (Xing et al. and Liu et al.) were 0.16 to 0.63 eV under the calculated ones. The change from one contact to another is much less sure: in those spectra it was 0.23 eV off, no better than predicting no change (0.20), and in devices, mostly of thicker flakes that were calculated as one sheet, it was 0.34 eV off against 0.42, a gain that rests on one laboratory's series, with only 5 of 14 large calculated changes measured at half their size or more. One more measured contact gave no result, as its relaxation didn't settle. A later comparison, with one spectrum each of MoSSe, WSSe, PtTe₂, phosphorene, arsenene and PbI₂ (such as that of Sakano et al.), was worse: their hole barriers were 0.38 eV off (0.73 for phosphorene), and a change of channel 0.41 eV, against 0.73 for predicting none. Beyond those, only the dichalcogenides of Mo and W, PtSe₂, InSe and GaSe were compared. The other properties, the metallic compounds and most of the other contacts weren't.", "properties": {"electron barrier": {"bar": "missed, with an error of 0.23 eV in a change of contact in spectra, against 0.20 for predicting no change, though it met the bar in devices and, over all the spectra, for a change of channel", "least_change_taken_as_resolved": "0.45 eV"}, "hole barrier": {"bar": "missed, with an error of 0.23 eV in a change of contact in spectra, against 0.20 for predicting no change, though it met the bar in devices and, over all the spectra, for a change of channel", "least_change_taken_as_resolved": "0.45 eV"}}, "failed": {"a barrier's change between two contacts, against spectra": "an error in a change of 0.23 eV, against a bar of 0.40 and 0.20 for predicting no change, though it beat that against devices"}}, "limits": "This is an ideal, clean and static contact to an undoped sheet, unlike a metal that is evaporated straight onto one. The free sheet's edges are moved rigidly, which leaves out the contact's screening of the gap and the mixing of their states. Barriers read from transistors can be far lower. Only pure Fe, Co and Ni have spin, and no charge density wave is looked for, though a contact's free top layer can relax into one. The sheet can shift one thin slab's work function by up to about 0.3 eV.", "definitions": "The electron barrier is the sheet's conduction edge less the Fermi level, and the hole barrier the Fermi level less its valence edge. The spacing is between the two facing planes of atoms. The work of separation parts the two without letting either relax.", "free_sheet": {"structure": "2H", "lattice_A": [3.304, 3.304], "ionisation_energy_eV": 5.622, "electron_affinity_eV": 3.817}, "values": {"electron_barrier_eV": 1.2, "hole_barrier_eV": 0.605, "work_function_of_slab_underside_eV": 4.968, "vacuum_level_change_on_adding_sheet_eV": 0.054, "rigid_work_of_separation_J_per_m2": 0.295, "spacing_between_outer_planes_A": 3.425}, "cells": [{"contact_thickness": "2 layers", "contact_strains": [0.0429, 0.0097], "area_A2": 151.23, "weight": 1, "values": {"electron_barrier_eV": 1.2, "hole_barrier_eV": 0.605, "work_function_of_slab_underside_eV": 4.968, "vacuum_level_change_on_adding_sheet_eV": 0.054, "rigid_work_of_separation_J_per_m2": 0.295, "spacing_between_outer_planes_A": 3.425}, "largest_force_eV_per_A": 0.021, "structure_from_learned_potential": {"cell_A": [[-3.304, 11.444, 0.0], [-13.215, 0.0, 0.0], [0.0, 0.0, 35.597]], "symbols": ["Mo", "Se", "Se", "Mo", "Se", "Se", "Mo", "Se", "Se", "Mo", "Se", "Se", "Mo", "Se", "Se", "Mo", "Se", "Se", "Mo", "Se", "Se", "Mo", "Se", "Se", "Mo", "Se", "Se", "Mo", "Se", "Se", "Mo", "Se", "Se", "Mo", "Se", "Se", "Mo", "Se", "Se", "Mo", "Se", "Se", "Mo", "Se", "Se", "Mo", "Se", "Se", "Se", "Se", "Se", "Se", "Se", "Se", "Se", "Se", "Se", "Se", "Se", "Zr", "Zr", "Zr", "Zr", "Zr", "Zr", "Zr", "Zr", "Zr", "Zr", "Zr", "Si", "Si", "Si", "Si", "Si", "Si", "Si", "Si", "Si", "Si", "Si", "Si", "Si", "Si", "Si", "Si", "Si", "Si", "Si", "Si", "Si", "Si", "Zr", "Zr", "Zr", "Zr", "Zr", "Zr", "Zr", "Zr", "Zr", "Zr", "Zr", "Se", "Se", "Se", "Se", "Se", "Se", "Se", "Se", "Se", "Se", "Se", "Se", "Se", "Se", "Se", "Se", "Se", "Se", "Se", "Se", "Se", "Se", "Zr", "Zr", "Zr", "Zr", "Zr", "Zr", "Zr", "Zr", "Zr", "Zr", "Zr", "Si", "Si", "Si", "Si", "Si", "Si", "Si", "Si", "Si", "Si", "Si", "Si", "Si", "Si", "Si", "Si", "Si", "Si", "Si", "Si", "Si", "Si", "Zr", "Zr", "Zr", "Zr", "Zr", "Zr", "Zr", "Zr", "Zr", "Zr", "Zr", "Se", "Se", "Se", "Se", "Se", "Se", "Se", "Se", "Se", "Se", "Se"], "positions_A": [[-11.653, 0.313, 26.913], [-11.64, 2.222, 28.563], [-11.671, 2.219, 25.251], [-13.306, 3.172, 26.926], [-13.289, 5.085, 28.574], [-13.326, 5.076, 25.267], [-14.959, 6.032, 26.938], [-14.942, 7.946, 28.583], [-14.975, 7.932, 25.281], [-16.612, 8.892, 26.944], [-16.598, 10.807, 28.59], [-16.618, 10.791, 25.288], [-8.351, 0.313, 26.888], [-8.356, 2.216, 28.546], [-8.339, 2.225, 25.236], [-10.002, 3.174, 26.889], [-10.004, 5.078, 28.545], [-9.998, 5.083, 25.23], [-11.654, 6.035, 26.893], [-11.65, 7.94, 28.547], [-11.658, 7.942, 25.23], [-13.305, 8.896, 26.902], [-13.296, 10.804, 28.553], [-13.318, 10.803, 25.238], [-5.045, 0.318, 26.918], [-5.059, 2.22, 28.579], [-5.033, 2.232, 25.268], [-6.697, 3.178, 26.909], [-6.711, 5.08, 28.569], [-6.679, 5.095, 25.262], [-8.35, 6.037, 26.9], [-8.363, 7.94, 28.559], [-8.33, 7.953, 25.256], [-10.003, 8.897, 26.892], [-10.012, 10.8, 28.551], [-9.985, 10.811, 25.244], [-1.744, 0.31, 26.944], [-1.737, 2.222, 28.594], [-1.744, 2.208, 25.288], [-3.393, 3.173, 26.94], [-3.395, 5.081, 28.597], [-3.391, 5.075, 25.286], [-5.044, 6.038, 26.936], [-5.053, 7.942, 28.596], [-5.041, 7.943, 25.28], [-6.695, 8.9, 26.928], [-6.709, 10.804, 28.589], [-6.69, 10.81, 25.274], [-6.304, 9.356, 21.725], [-4.205, 6.245, 21.726], [-2.104, 3.133, 21.718], [0.001, 0.012, 21.71], [-11.411, 10.398, 21.723], [-9.311, 7.275, 21.72], [-7.208, 4.149, 21.718], [-5.103, 1.027, 21.72], [-14.409, 8.328, 21.709], [-12.305, 5.199, 21.716], [-10.206, 2.075, 21.723], [-6.753, 6.759, 20.649], [-4.652, 3.64, 20.648], [-2.55, 0.52, 20.648], [-3.751, 8.843, 20.648], [-11.858, 7.801, 20.649], [-9.756, 4.678, 20.65], [-7.653, 1.556, 20.649], [-8.854, 9.88, 20.649], [-1.648, 5.723, 20.647], [-12.761, 2.602, 20.647], [-13.961, 10.924, 20.648], [-5.254, 7.802, 18.511], [-3.152, 4.682, 18.511], [-1.05, 1.561, 18.51], [-15.465, 9.884, 18.51], [-10.358, 8.843, 18.511], [-8.256, 5.721, 18.511], [-6.154, 2.6, 18.511], [-7.356, 10.923, 18.511], [-13.362, 6.762, 18.51], [-11.26, 3.641, 18.511], [-9.157, 0.52, 18.511], [-7.809, 8.32, 18.52], [-5.707, 5.199, 18.52], [-3.605, 2.079, 18.52], [-4.806, 10.402, 18.52], [-12.914, 9.362, 18.518], [-10.812, 6.239, 18.518], [-8.71, 3.118, 18.519], [-6.607, -0.004, 18.519], [-2.704, 7.281, 18.52], [-13.816, 4.16, 18.519], [-11.713, 1.039, 18.518], [-6.307, 9.364, 16.37], [-4.205, 6.242, 16.37], [-2.102, 3.121, 16.37], [0.0, 0.0, 16.37], [-11.413, 10.404, 16.37], [-9.31, 7.283, 16.37], [-7.208, 4.162, 16.37], [-5.106, 1.04, 16.37], [-14.416, 8.323, 16.37], [-12.314, 5.202, 16.37], [-10.211, 2.081, 16.37], [-6.758, 6.762, 15.393], [-4.655, 3.641, 15.393], [-2.553, 0.52, 15.393], [-3.754, 8.843, 15.393], [-11.863, 7.803, 15.393], [-9.761, 4.682, 15.393], [-7.658, 1.561, 15.393], [-8.86, 9.884, 15.393], [-1.652, 5.722, 15.393], [-12.764, 2.601, 15.393], [-13.966, 10.924, 15.393], [-6.307, 9.364, 13.344], [-4.205, 6.242, 13.344], [-2.102, 3.121, 13.344], [0.0, 0.0, 13.344], [-11.413, 10.404, 13.344], [-9.31, 7.283, 13.344], [-7.208, 4.162, 13.344], [-5.106, 1.04, 13.344], [-14.416, 8.323, 13.344], [-12.314, 5.202, 13.344], [-10.211, 2.081, 13.344], [-6.758, 6.762, 12.368], [-4.655, 3.641, 12.368], [-2.553, 0.52, 12.368], [-3.754, 8.843, 12.368], [-11.863, 7.803, 12.368], [-9.761, 4.682, 12.368], [-7.658, 1.561, 12.368], [-8.86, 9.884, 12.368], [-1.652, 5.722, 12.368], [-12.764, 2.601, 12.368], [-13.966, 10.924, 12.368], [-5.256, 7.803, 10.22], [-3.154, 4.682, 10.22], [-1.051, 1.561, 10.22], [-15.467, 9.884, 10.22], [-10.362, 8.843, 10.22], [-8.259, 5.722, 10.22], [-6.157, 2.601, 10.22], [-7.358, 10.924, 10.22], [-13.365, 6.762, 10.22], [-11.262, 3.641, 10.22], [-9.16, 0.52, 10.22], [-7.809, 8.323, 10.22], [-5.706, 5.202, 10.22], [-3.604, 2.081, 10.22], [-4.805, 10.404, 10.22], [-12.914, 9.364, 10.22], [-10.812, 6.242, 10.22], [-8.71, 3.121, 10.22], [-6.607, 0.0, 10.22], [-2.703, 7.283, 10.22], [-13.815, 4.162, 10.22], [-11.713, 1.04, 10.22], [-6.307, 9.364, 8.082], [-4.205, 6.242, 8.082], [-2.102, 3.121, 8.082], [0.0, 0.0, 8.082], [-11.413, 10.404, 8.082], [-9.31, 7.283, 8.082], [-7.208, 4.162, 8.082], [-5.106, 1.04, 8.082], [-14.416, 8.323, 8.082], [-12.314, 5.202, 8.082], [-10.211, 2.081, 8.082], [-6.758, 6.762, 7.0], [-4.655, 3.641, 7.0], [-2.553, 0.52, 7.0], [-3.754, 8.843, 7.0], [-11.863, 7.803, 7.0], [-9.761, 4.682, 7.0], [-7.658, 1.561, 7.0], [-8.86, 9.884, 7.0], [-1.652, 5.722, 7.0], [-12.764, 2.601, 7.0], [-13.966, 10.924, 7.0]]}, "structure_after_dft": {"cell_A": [[-3.304, 11.444, 0.0], [-13.215, 0.0, 0.0], [0.0, 0.0, 35.597]], "symbols": ["Mo", "Se", "Se", "Mo", "Se", "Se", "Mo", "Se", "Se", "Mo", "Se", "Se", "Mo", "Se", "Se", "Mo", "Se", "Se", "Mo", "Se", "Se", "Mo", "Se", "Se", "Mo", "Se", "Se", "Mo", "Se", "Se", "Mo", "Se", "Se", "Mo", "Se", "Se", "Mo", "Se", "Se", "Mo", "Se", "Se", "Mo", "Se", "Se", "Mo", "Se", "Se", "Se", "Se", "Se", "Se", "Se", "Se", "Se", "Se", "Se", "Se", "Se", "Zr", "Zr", "Zr", "Zr", "Zr", "Zr", "Zr", "Zr", "Zr", "Zr", "Zr", "Si", "Si", "Si", "Si", "Si", "Si", "Si", "Si", "Si", "Si", "Si", "Si", "Si", "Si", "Si", "Si", "Si", "Si", "Si", "Si", "Si", "Si", "Zr", "Zr", "Zr", "Zr", "Zr", "Zr", "Zr", "Zr", "Zr", "Zr", "Zr", "Se", "Se", "Se", "Se", "Se", "Se", "Se", "Se", "Se", "Se", "Se", "Se", "Se", "Se", "Se", "Se", "Se", "Se", "Se", "Se", "Se", "Se", "Zr", "Zr", "Zr", "Zr", "Zr", "Zr", "Zr", "Zr", "Zr", "Zr", "Zr", "Si", "Si", "Si", "Si", "Si", "Si", "Si", "Si", "Si", "Si", "Si", "Si", "Si", "Si", "Si", "Si", "Si", "Si", "Si", "Si", "Si", "Si", "Zr", "Zr", "Zr", "Zr", "Zr", "Zr", "Zr", "Zr", "Zr", "Zr", "Zr", "Se", "Se", "Se", "Se", "Se", "Se", "Se", "Se", "Se", "Se", "Se"], "positions_A": [[-11.654, 0.313, 26.804], [-11.633, 2.225, 28.454], [-11.676, 2.219, 25.139], [-13.305, 3.174, 26.821], [-13.283, 5.088, 28.469], [-13.33, 5.075, 25.159], [-14.957, 6.034, 26.835], [-14.936, 7.949, 28.483], [-14.978, 7.931, 25.175], [-16.607, 8.894, 26.842], [-16.593, 10.81, 28.49], [-16.62, 10.789, 25.182], [-8.346, 0.315, 26.77], [-8.354, 2.218, 28.432], [-8.336, 2.226, 25.113], [-9.999, 3.174, 26.771], [-9.999, 5.08, 28.429], [-9.997, 5.084, 25.109], [-11.652, 6.035, 26.777], [-11.644, 7.943, 28.432], [-11.66, 7.944, 25.112], [-13.306, 8.896, 26.789], [-13.29, 10.806, 28.44], [-13.321, 10.804, 25.123], [-5.044, 0.322, 26.806], [-5.06, 2.224, 28.468], [-5.028, 2.238, 25.155], [-6.696, 3.182, 26.794], [-6.712, 5.084, 28.458], [-6.674, 5.1, 25.147], [-8.347, 6.042, 26.783], [-8.362, 7.943, 28.448], [-8.324, 7.958, 25.136], [-9.997, 8.9, 26.775], [-10.011, 10.802, 28.439], [-9.979, 10.814, 25.123], [-1.739, 0.313, 26.84], [-1.735, 2.224, 28.493], [-1.743, 2.209, 25.18], [-3.389, 3.176, 26.834], [-3.395, 5.084, 28.493], [-3.387, 5.078, 25.174], [-5.041, 6.04, 26.826], [-5.054, 7.945, 28.488], [-5.035, 7.948, 25.169], [-6.694, 8.904, 26.817], [-6.71, 10.807, 28.479], [-6.684, 10.816, 25.162], [-6.308, 9.353, 21.732], [-4.21, 6.248, 21.731], [-2.109, 3.138, 21.722], [-0.002, 0.018, 21.711], [-11.415, 10.403, 21.727], [-9.314, 7.275, 21.722], [-7.209, 4.145, 21.72], [-5.104, 1.021, 21.726], [-14.412, 8.333, 21.71], [-12.306, 5.205, 21.718], [-10.208, 2.081, 21.726], [-6.758, 6.761, 20.654], [-4.656, 3.641, 20.654], [-2.555, 0.52, 20.652], [-3.757, 8.844, 20.651], [-11.862, 7.803, 20.655], [-9.76, 4.678, 20.656], [-7.658, 1.555, 20.655], [-8.86, 9.879, 20.655], [-1.654, 5.726, 20.65], [-12.765, 2.607, 20.651], [-13.965, 10.928, 20.653], [-5.257, 7.802, 18.527], [-3.155, 4.683, 18.527], [-1.053, 1.563, 18.527], [-15.468, 9.886, 18.526], [-10.362, 8.842, 18.527], [-8.259, 5.72, 18.527], [-6.157, 2.598, 18.527], [-7.358, 10.922, 18.527], [-13.364, 6.763, 18.526], [-11.262, 3.642, 18.526], [-9.16, 0.52, 18.526], [-7.809, 8.322, 18.536], [-5.707, 5.201, 18.537], [-3.605, 2.081, 18.537], [-4.807, 10.405, 18.536], [-12.913, 9.365, 18.536], [-10.811, 6.242, 18.536], [-8.709, 3.12, 18.536], [-6.607, -0.002, 18.536], [-2.704, 7.284, 18.535], [-13.816, 4.164, 18.535], [-11.712, 1.042, 18.535], [-6.307, 9.364, 16.388], [-4.205, 6.242, 16.388], [-2.102, 3.121, 16.388], [0.0, 0.0, 16.388], [-11.413, 10.404, 16.388], [-9.31, 7.283, 16.388], [-7.208, 4.162, 16.388], [-5.106, 1.04, 16.388], [-14.416, 8.323, 16.388], [-12.314, 5.202, 16.388], [-10.211, 2.081, 16.388], [-6.758, 6.762, 15.418], [-4.655, 3.641, 15.418], [-2.553, 0.52, 15.418], [-3.754, 8.843, 15.418], [-11.863, 7.803, 15.418], [-9.761, 4.682, 15.418], [-7.658, 1.561, 15.418], [-8.86, 9.884, 15.418], [-1.652, 5.722, 15.418], [-12.764, 2.601, 15.418], [-13.966, 10.924, 15.418], [-6.307, 9.364, 13.391], [-4.205, 6.242, 13.391], [-2.102, 3.121, 13.391], [0.0, 0.0, 13.391], [-11.413, 10.404, 13.391], [-9.31, 7.283, 13.391], [-7.208, 4.162, 13.391], [-5.106, 1.04, 13.391], [-14.416, 8.323, 13.391], [-12.314, 5.202, 13.391], [-10.211, 2.081, 13.391], [-6.758, 6.762, 12.421], [-4.655, 3.641, 12.421], [-2.553, 0.52, 12.421], [-3.754, 8.843, 12.421], [-11.863, 7.803, 12.421], [-9.761, 4.682, 12.421], [-7.658, 1.561, 12.421], [-8.86, 9.884, 12.421], [-1.652, 5.722, 12.421], [-12.764, 2.601, 12.421], [-13.966, 10.924, 12.421], [-5.256, 7.803, 10.278], [-3.154, 4.682, 10.278], [-1.051, 1.561, 10.278], [-15.467, 9.884, 10.278], [-10.362, 8.843, 10.278], [-8.259, 5.722, 10.278], [-6.157, 2.601, 10.278], [-7.358, 10.924, 10.278], [-13.365, 6.762, 10.278], [-11.262, 3.641, 10.278], [-9.16, 0.52, 10.278], [-7.809, 8.323, 10.278], [-5.706, 5.202, 10.278], [-3.604, 2.081, 10.278], [-4.805, 10.404, 10.278], [-12.914, 9.364, 10.278], [-10.812, 6.242, 10.278], [-8.71, 3.121, 10.278], [-6.607, 0.0, 10.278], [-2.703, 7.283, 10.278], [-13.815, 4.162, 10.278], [-11.713, 1.04, 10.278], [-6.307, 9.364, 8.155], [-4.205, 6.242, 8.155], [-2.102, 3.121, 8.155], [0.0, 0.0, 8.155], [-11.413, 10.404, 8.155], [-9.31, 7.283, 8.155], [-7.208, 4.162, 8.155], [-5.106, 1.04, 8.155], [-14.416, 8.323, 8.155], [-12.314, 5.202, 8.155], [-10.211, 2.081, 8.155], [-6.758, 6.762, 7.079], [-4.655, 3.641, 7.079], [-2.553, 0.52, 7.079], [-3.754, 8.843, 7.079], [-11.863, 7.803, 7.079], [-9.761, 4.682, 7.079], [-7.658, 1.561, 7.079], [-8.86, 9.884, 7.079], [-1.652, 5.722, 7.079], [-12.764, 2.601, 7.079], [-13.966, 10.924, 7.079]]}}], "run_times": ["starting structure from the learned potential PET-MAD (180 atoms): 50 s on 16 vCPUs (Intel Xeon).", "r²SCAN+rVV10 relaxation in our DFT code (180 atoms): 1,085 s on 60 vCPUs (AMD EPYC).", "r²SCAN+rVV10 single point in our DFT code (180 atoms): 303 s on 60 vCPUs (AMD EPYC).", "r²SCAN+rVV10 single points on the whole and its two parts in our DFT code (180 atoms): 250 s on 60 vCPUs (AMD EPYC)."]}